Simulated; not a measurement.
{"formula": "Sc2VGaN", "space_group": "P4/mmm", "property": "plasma frequency and Fermi velocity", "method": {"name": "r²SCAN", "program": "The DFT code and BoltzTraP2 26.3.1", "known_error": "In our tests on 28 metals, its plasma frequencies missed the measured ones by 13% in the median and were mostly too high, most of all in the magnets Fe and FeSn, at 1.7 and 2.6 times the measured."}, "notes": ["BoltzTraP2 interpolated the bands from 140 irreducible k-points. The sums over the Fermi surface are at 300 K, without spin–orbit coupling. The plasma frequency is Drude's, unscreened. All electrons are taken to have one mean free path λ, which isn't calculated. Correlations that make electrons heavier are left out.", "These are the figures of the magnetic order that is given, and can change much with that order.", "The remaining notes are on the crystal's structure and ground state.", "r²SCAN can give a metal moments that are too large, or that the real one lacks, and can choose the wrong order."], "values": {"plasma_frequency_eV": 2.51, "rms_fermi_velocity_1e5_m_per_s": 2.81, "resistivity_times_mean_free_path_1e-16_ohm_m2": 23.5, "lowest_plasma_frequency_eV": 2.38, "highest_plasma_frequency_eV": 2.56, "resistivity_times_mean_free_path_along_best_axis_1e-16_ohm_m2": 23.4, "resistivity_times_mean_free_path_along_worst_axis_1e-16_ohm_m2": 23.6}, "structure": {"cell": {"a": 4.358, "c": 4.045}, "sites": [["Sc", "2e", 0, 0.5, 0.5], ["V", "1a", 0, 0, 0], ["Ga", "1c", 0.5, 0.5, 0], ["N", "1b", 0, 0, 0.5]], "relaxed_in": "r²SCAN", "starting_structure": "a calculated one from the Alexandria database"}, "ground_state": {"method": "r²SCAN", "program": "dft", "energy_above_hull_meV_per_atom": 72, "magnetic_order": "antiferromagnetic"}, "notes_on_the_results": {"notes": ["The plasma frequency is 2.56 eV in the ab plane and 2.38 along c, with a root mean square of 2.51. On their own k-mesh, these sums have 0.47 states per eV and atom at the Fermi level.", "The resistivity times λ is 23.6 × 10⁻¹⁶ Ω m² in the ab plane and 23.4 along c, with a harmonic mean of 23.5."]}, "run_times": {"this_property": ["r²SCAN single point with band energies, 3 runs (10 atoms, 768 k-points, spin-polarised): from 10 s (bands at 140 k-points) to 19 s (bands at 320 k-points) on 16 vCPUs (AMD EPYC), summing to 40 s.", "BoltzTraP2, band interpolation and Boltzmann transport, 2 runs (10 atoms, 6 bands): 3 s (60 irreducible k-points) and 3 s (140 irreducible k-points) on 4 vCPUs (Intel Xeon).", "Together these used 11 vCPU-minutes."]}}